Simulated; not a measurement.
{"formula": "GaNbO4", "space_group": "C2/m", "property": "lattice thermal conductivity", "of": {"temperature_K": 600}, "method": {"name": "the phonons' Boltzmann equation with three-phonon, four-phonon and isotope scattering, and wave-like tunnelling between branches, on forces from r²SCAN", "program": "The DFT code, phono3py 4.13 and FourPhonon 1.3, with our own scripts for the force constants", "known_error": "In our test of r²SCAN near 300 K on 7 crystals with such strongly damped phonons, it was typically a factor of 1.4 from the measured value, and mostly too low."}, "notes": ["The conductivity is a mean over directions, for the perfect lattice as it is at 0 K, whether or not that survives to this temperature.", "The force constants were fitted to the forces in 118 randomly displaced supercells, with Born charges found by perturbation theory with r²SCAN.", "The strongest bonds set the cubic forces' share, which says little of a loosely held atom.", "The carriers' medians are weighted by the heat that each mode carries, and that of the free path needn't be the product of the other two. These medians follow whichever modes still carry the heat, so more scattering can raise them.", "Branches are counted from the lowest at each wavevector.", "The phonons' mesh has 910 wavevectors, and a listed mode's share of the heat is that of all its equivalent wavevectors together. The modes nearest Γ also stand for the longer waves that the mesh misses, so their shares, and those of the lowest frequencies, depend on the mesh.", "Tunnelling between branches is in the conductivity, and is left out of the shares of the heat and of the medians. Tunnelling isn't calculated again for any figure in grains, with one isotope or without four-phonon scattering.", "The grains' walls are taken to scatter every phonon.", "Wavevectors q are in the reciprocal axes of the conventional cell.", "The remaining notes are on the crystal's structure and ground state.", "In a wide-gap oxide of Ti, V, Nb, Ta, Mo or W, the gap in r²SCAN is typically 0 to 15% below the measured edge of absorption, by our tests."], "caution": "Some of these results are doubtful; see the notes after them.", "structure": {"cell": {"a": 12.491, "b": 3.795, "c": 6.622, "beta": 107.9}, "sites": [["Ga", "4i", 0.1976, 0, 0.316], ["Nb", "4i", 0.1035, 0, 0.7323], ["O", "4i", 0.0543, 0, 0.3649], ["O", "4i", 0.1379, 0, 0.0162], ["O", "4i", 0.259, 0, 0.6454], ["O", "4i", 0.3621, 0, 0.2979]], "relaxed_in": "r²SCAN", "starting_structure": "a measured one from the Crystallography Open Database"}, "values": {"conductivity_W_per_m_K": 4.6, "conductivity_by_axis_W_per_m_K": {"a": 3.9, "b": 5.8, "c": 4.2}, "isotopically_pure_conductivity_W_per_m_K": 4.6, "conductivity_in_100_nm_grains_W_per_m_K": 3.5, "lattice_thermal_diffusivity_mm2_per_s": 1.5, "isochoric_heat_capacity_MJ_per_m3_K": 3.04, "heat_carriers": {"median_free_path_nm": 18, "median_speed_km_per_s": 3.3, "median_lifetime_ps": 4.4, "percent_of_heat_capacity_that_carries_half_the_heat": 0.65}, "frequency_below_which_heat_is_carried_cm-1": {"50%": 72, "90%": 337}, "percent_of_heat_by_frequency_cm-1": {"0 to 100": 65, "100 to 200": 18, "200 to 300": 5, "300 to 400": 4, "400 to 500": 2, "500 to 600": 1, "over 600": 5}, "percent_of_heat_by_branch": {"1": 35, "2": 22, "3": 18, "4": 3, "5": 2, "6": 1, "7 to 36": 20}, "modes_that_carry_the_most_heat": [{"branch": 1, "at": "q = (1/5, 0, 0)", "equivalent_wavevectors": 2, "frequency_cm-1": 18, "speed_km_per_s": 3.1, "lifetime_ps": 200, "percent_of_heat": 4.4}, {"branch": 1, "at": "q = (0, 1/13, 0)", "equivalent_wavevectors": 2, "frequency_cm-1": 21, "speed_km_per_s": 3.2, "lifetime_ps": 110, "percent_of_heat": 3.6}, {"branch": 2, "at": "q = (0, 1/13, 0)", "equivalent_wavevectors": 2, "frequency_cm-1": 25, "speed_km_per_s": 3.8, "lifetime_ps": 73, "percent_of_heat": 3.2}, {"branch": 1, "at": "q = (1/5, 0, −1/7)", "equivalent_wavevectors": 2, "frequency_cm-1": 28, "speed_km_per_s": 3.4, "lifetime_ps": 76, "percent_of_heat": 2.8}, {"branch": 2, "at": "q = (0, 0, 1/7)", "equivalent_wavevectors": 2, "frequency_cm-1": 25, "speed_km_per_s": 3.2, "lifetime_ps": 78, "percent_of_heat": 2.6}, {"branch": 1, "at": "q = (0, 0, 1/7)", "equivalent_wavevectors": 2, "frequency_cm-1": 24, "speed_km_per_s": 3.2, "lifetime_ps": 62, "percent_of_heat": 2.0}, {"branch": 1, "at": "q = (0, 1/13, 1/7)", "equivalent_wavevectors": 4, "frequency_cm-1": 33, "speed_km_per_s": 3.4, "lifetime_ps": 33, "percent_of_heat": 2.0}, {"branch": 3, "at": "q = (1/5, 1/13, 0)", "equivalent_wavevectors": 4, "frequency_cm-1": 64, "speed_km_per_s": 7.1, "lifetime_ps": 6.5, "percent_of_heat": 1.6}], "heat_capacity_weighted_anharmonic_linewidth_percent_of_frequency": 5.3, "cubic_forces_at_classical_thermal_displacements_percent_of_harmonic": 18, "four_phonon_percent_of_heat_carrying_phonons_scattering": 10, "tunnelling_percent_of_conductivity": 17}, "ground_state": {"method": "r²SCAN", "program": "dft", "energy_above_hull_meV_per_atom": 0, "magnetic_order": "none"}, "notes_on_the_results": {"notes": ["The conductivity would be 10% higher without four-phonon scattering, and unchanged in the relaxation-time approximation.", "Our own correction for the longest sound waves, which phono3py's mesh samples poorly, gives 12% of the conductivity.", "At 600 K its phonons are strongly damped. Heat then also shifts their frequencies, which is left out, and can change the value by a third or more.", "A separate calculation of its harmonic spectrum, by frozen waves, found no imaginary mode at its own wavevectors.", "The remaining notes are on the crystal's structure and ground state.", "The crystal's relaxation began in space group C2 with 12 atoms in the primitive cell, and ended within 0.03 Å of the higher symmetry of space group C2/m."]}, "run_times": {"this_property": ["Drawing of randomly displaced supercells: 1 s on 4 vCPUs (AMD EPYC).", "r²SCAN single point, 92 runs: from 8 s (36 atoms, 2×2×2 k-mesh) to 56 s (48 atoms, 2×2×2 k-mesh) on 4 vCPUs, summing to 32 min.", "r²SCAN single point, 30 runs (60 atoms): from 8 s (8 k-points) to 32 s (2×2×2 k-mesh) on 16 vCPUs, summing to 7.3 min.", "r²SCAN DFPT permittivity and Born charges with their ground state (12 atoms, 72 k-points, 288-point k-mesh for the field's response in a reduced basis): 1.9 min on 16 vCPUs (AMD EPYC).", "phono3py and FourPhonon, phonon Boltzmann transport with three-phonon scattering and randomly sampled four-phonon processes, after a fit of force constants to given forces (12 atoms, 910 three-phonon q-points): 6.3 min on 16 vCPUs (AMD EPYC).", "Together these used 6.3 vCPU-hours."]}}